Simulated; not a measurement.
{"conductor": "MoP (WC type)", "boundary": "(20-25) twin boundary", "disorientation_deg": 76, "series": ["The resistance of grain boundaries in MoP (WC type): twins by 180° on planes through [1-210]", "The resistance of the (20-25) twin boundary in WC type conductors"], "method": "Landauer transmission at zero bias between two semi-infinite perfect crystals, from plane-wave PAW DFT in our DFT code, in r²SCAN, PBEsol and LAK (the meta-GGA of Lebeda, Aschebrock and Kümmel), all on one structure. The junction's potential comes from a slab of 186 atoms, with about 15 Å or more of each crystal, k-points that span 57 Å or more, Fermi–Dirac occupations at 300 K and no search for lower electronic states. Each crystal's potential comes from a bulk run of its own. The plane waves fade out smoothly around 450 eV in r²SCAN, 300 eV in PBEsol and 570 eV in LAK. The conductance per area, G, is averaged over the electrons' energies at 300 K, with the atoms at rest, and is summed over 343 inequivalent k-points in r²SCAN, on a fixed mesh of 36×36. With G₁ and G₂ the perfect crystals' ballistic conductances, the specific resistance is 1/G − (1/G₁ + 1/G₂)/2, a formula that takes the arriving electrons' directions to be randomised. 1 fΩ m² is 10⁻¹⁵ Ω m². In r²SCAN, PBEsol and LAK we left out the program's second self-consistent run, at 300 K and on refined k-points.", "structure_found_by": "The clean boundary is flat, ordered and at 0 K. 4,545 trials on interatomic potentials, ranked by the learned potential PET-MAD, proposed its forms, at the crystal's own composition. r²SCAN relaxed the best in a periodic bicrystal, whose boundaries are about 12 Å apart, and this is the lowest that ended soundly, or the simplest that ties with it. It was then set between two perfect crystals at r²SCAN's lattice, which were held at the offset of that bicrystal's grains, and r²SCAN relaxed the 24 Å between them again, in a slab with about 7 Å or more of each.", "tests": "On 15 ordered grain boundaries in 11 conductors, 25 Å of each crystal in the slab changed the resistance by at most 0.5%. Relaxing a region about 10 Å thicker around each of those boundaries changed its resistance by at most 2%. As a second code, SIESTA with TBtrans repeated 200 of our smaller ordered boundaries in PBEsol, on the same structures and by the same formula. Of those, 95 had a guest, and 183 were drawn at random. It gave no result on 2 more. Our DFT code's whole resistance differed from SIESTA's by a median 1.3%, and by at most 20%.", "lab_check": "We found no usable measurement of the resistance of a boundary or fault in such a compound. On elemental metals' clean boundaries this method missed its lab check, as in earlier studies, since real polycrystals resisted up to several times as much.", "doubts": ["Some of these results are doubtful; see the notes after them."], "results": {"r²SCAN": {"specific_resistance_fOhm_m2": 1.91, "conductance_per_fOhm_m2": 0.3043, "perfect_crystal's_ballistic_conductance_per_fOhm_m2": 0.725, "percent_of_channels_reflected": 58.0, "change_in_the_resistance_on_every_other_k_point_percent": -0.7}, "PBEsol": {"specific_resistance_fOhm_m2": 1.75, "conductance_per_fOhm_m2": 0.323, "perfect_crystal's_ballistic_conductance_per_fOhm_m2": 0.742, "percent_of_channels_reflected": 56.5, "change_in_the_resistance_on_every_other_k_point_percent": -0.8}, "LAK": {"specific_resistance_fOhm_m2": 2.07, "conductance_per_fOhm_m2": 0.2877, "perfect_crystal's_ballistic_conductance_per_fOhm_m2": 0.711, "percent_of_channels_reflected": 59.5, "change_in_the_resistance_on_every_other_k_point_percent": -0.6}}, "range_across_methods_as_percent_of_their_mean": 16.8, "resistivity_that_one_such_boundary_across_a_line_every_10_nm_would_add_uOhm_cm": {"r²SCAN": 19.1, "PBEsol": 17.5, "LAK": 20.7}, "copper_calculated_likewise": {"boundary": "Σ5 (210)[001] symmetric tilt boundary", "specific_resistance_fOhm_m2": {"r²SCAN": 0.142, "PBEsol": 0.14, "LAK": 0.146}, "this_boundary's_over_that": {"r²SCAN": 13, "PBEsol": 12, "LAK": 14}}, "the_boundary": {"about": "In r²SCAN, for the clean boundary in the periodic bicrystal. A bond joins unlike atoms within 3.07 Å. An atom is disturbed if its neighbours lie, as a root mean square, over a tenth of the shortest bond from their places in either grain. The grains are distorted even in their middles, so the bicrystal's two boundaries interact. ", "lattice_constants_A": [3.235, 3.235, 3.181], "energy_J_m2": 1.671, "excess_volume_A3_per_A2": 0.28, "repeat's_area_A2": 49.8, "the_boundary's_plane_is": "no mirror or glide plane", "disturbed_atoms_per_nm2": 36.2, "net_bonds_missing_per_nm2": 10.0, "shortest_distances_A": {"bicrystal": {"Mo–Mo": 2.59, "Mo–P": 2.38, "P–P": 3.0}, "bulk": {"Mo–Mo": 3.18, "Mo–P": 2.45, "P–P": 3.18}}}, "its_electrons": {"method": "r²SCAN", "percent_reflected_at_0.15_eV_below_the_Fermi_level_at_it_and_0.15_eV_above": [55, 58, 59], "least_and_most_Bader_charge_e": {"between_the_crystals": {"Mo": [0.64, 0.95], "P": [-0.93, -0.57]}, "in_the_lower_crystal": {"Mo": 0.81, "P": -0.81}}}, "structure": {"repeat_in_the_plane_A": [[3.2352, 0.0, 0.0], [-1.6176, 15.3862, 0.0]], "lower_crystal": {"fills_the_heights_below_A": 0.399, "vectors_A": [[-3.2352, 0.0, 0.0], [1.6176, -15.3862, 0.0], [0.0, -6.4176, 0.5793]], "atoms_A": [["Mo", 0.809, 1.434, 6.433], ["P", -0.809, 1.626, 8.268]]}, "atoms_between_A": [["Mo", 0.809, 4.062, 0.651], ["P", 0.809, 8.116, 0.722], ["Mo", -0.809, 13.034, 1.21], ["P", 0.809, 1.711, 1.327], ["Mo", 2.426, 6.604, 1.803], ["P", -0.809, 10.665, 1.881], ["Mo", 2.426, 0.204, 2.377], ["P", 2.426, 4.252, 2.489], ["Mo", 0.809, 9.138, 2.936], ["P", 0.809, 13.228, 3.037], ["Mo", 0.809, 2.756, 3.562], ["P", 0.809, 6.776, 3.635], ["Mo", -0.809, 11.708, 4.075], ["P", 0.809, 0.403, 4.217], ["Mo", 2.426, 5.289, 4.73], ["P", -0.809, 9.321, 4.745], ["Mo", 0.809, 14.271, 5.248], ["P", 2.426, 2.952, 5.419], ["Mo", 0.809, 7.809, 5.846], ["P", 0.809, 11.897, 5.885], ["Mo", 0.809, 1.445, 6.457], ["P", 0.809, 5.473, 6.597], ["Mo", -0.809, 10.359, 6.913], ["P", -0.809, 14.461, 7.081], ["P", -0.809, 7.99, 7.67], ["Mo", 2.426, 4.007, 7.678], ["Mo", 0.809, 12.919, 8.078], ["P", 2.426, 1.646, 8.3], ["P", 0.809, 10.479, 8.698], ["Mo", 0.809, 6.537, 8.84], ["Mo", 0.809, 0.103, 9.319], ["P", 0.809, 4.232, 9.586], ["Mo", -0.809, 9.15, 9.832], ["P", -0.809, 13.094, 9.91], ["Mo", 2.426, 2.672, 10.542], ["P", 2.426, 6.855, 10.709], ["Mo", 0.809, 11.496, 10.812], ["P", 2.426, 0.285, 11.131], ["Mo", 0.809, 5.307, 11.942], ["P", -0.809, 9.996, 12.076], ["Mo", -0.809, 14.107, 12.136], ["P", 0.809, 2.873, 12.385], ["P", 0.809, 7.459, 13.183], ["Mo", 0.809, 11.395, 13.375], ["Mo", 2.426, 1.248, 13.303], ["P", 0.809, 13.742, 13.896], ["P", 2.426, 4.91, 14.063], ["Mo", -0.809, 8.896, 14.27], ["Mo", -0.809, 15.096, 15.055], ["P", -0.809, 11.205, 15.122], ["Mo", 0.809, 6.316, 15.306], ["P", 0.809, 2.081, 15.353], ["P", 0.809, 8.616, 16.103], ["Mo", 0.809, 12.68, 16.152], ["Mo", 2.426, 3.675, 16.323], ["P", 0.809, 15.014, 16.84], ["P", 2.426, 6.03, 17.138], ["Mo", -0.809, 10.072, 17.233], ["Mo", 0.809, 1.178, 17.73], ["P", -0.809, 12.449, 17.947], ["P", 0.809, 3.516, 18.253], ["Mo", 0.809, 7.516, 18.276], ["Mo", 0.809, 13.96, 18.992], ["P", 0.809, 9.868, 19.028], ["Mo", 2.426, 4.98, 19.374], ["P", 2.426, 0.959, 19.572], ["Mo", -0.809, 11.384, 20.105], ["P", 2.426, 7.321, 20.106], ["Mo", 0.809, 2.472, 20.589], ["P", -0.809, 13.766, 20.79], ["Mo", 0.809, 8.82, 21.213], ["P", 0.809, 4.799, 21.249], ["Mo", 0.809, 15.292, 21.801], ["P", 0.809, 11.191, 21.913], ["Mo", 2.426, 6.288, 22.334], ["P", 2.426, 2.261, 22.44], ["Mo", -0.809, 12.709, 22.965], ["P", -0.809, 8.639, 23.035], ["Mo", 0.809, 3.762, 23.503], ["P", -0.809, 15.083, 23.627], ["Mo", 0.809, 10.151, 24.104], ["P", 0.809, 6.109, 24.19]], "upper_crystal": {"fills_the_heights_above_A": 24.434, "vectors_A": [[3.2352, 0.0, 0.0], [-1.6176, 15.3862, 0.0], [0.0, 6.4176, 0.5793]], "atoms_A": [["Mo", 0.809, 13.952, 18.882], ["P", 2.426, 13.76, 20.717]]}}, "notes_on_the_results": {"doubts": ["Few or none of the search's random starts led straight to this form, so a lower one may well exist.", "The bicrystal in which it was searched was distorted even in its grains' middles, so thicker grains may have another form.", "In the transmission's longer slab r²SCAN leaves a force of 0.10 eV/Å on a relaxed atom."]}, "run_times": ["r²SCAN relaxation between two leads, in our DFT code (130 atoms): 23 s on one H100.", "r²SCAN transmission in our DFT code (186 atoms): 143 s on one H100.", "PBEsol transmission in our DFT code (186 atoms): 166 s on one H100.", "LAK transmission in our DFT code (186 atoms): 181 s on one H100."]}